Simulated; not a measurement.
{"formula": "Ca2MgPtO6", "space_group": "P2_1/c", "property": "orbital make-up of the electronic states", "method": {"name": "r²SCAN, with Löwdin's projections of the states", "program": "our DFT code", "known_error": "In our tests on 61 crystals, our DFT code and VASP agreed within 0.05 eV on a centre and 1 point on a share nine times in ten, but another choice of orbitals often changes a share by 10 to 60% of itself, and typically moves a centre by 0.1 eV, or by 0.3 for an early metal's d and 0.7 for a metal's p."}, "notes": ["Our DFT code projects the states on free atoms' orbitals, made orthogonal by Löwdin's method, and our own script averages over energy, so counts and shares are approximate.", "A shell's centre is the mean energy of the middle 80% of its filled states, over all its element's atoms, and its marks are the means around their 10% and 90% points. Its count includes its share of the bonds, so a formally empty shell has one too.", "What a shell has below the lowest energy that is counted, as in the 2s bands of N, O and F, is left out, so its count can be short.", "Energies are from the Fermi level, and states are counted down to −12 eV. A shell may have gaps between its marks, so its centre is a mean and needn't be a level. Weight in a distant band can pull a mark far out, and the centre too.", "Densities of states are of both spins, and are converged to about 5%, except beside narrow peaks and in dips. Those at the Fermi level are averaged over about 0.1 eV, so beside a steep edge they take in its tail.", "The rest of the states lies in shells that aren't named, such as most elements' outer s, or in no orbital, as between the atoms. Most metals' empty p shells aren't projected on, so their neighbours' counts and shares take in part of that weight.", "The empty d shell of Ca is projected on for the shares, and not for the counts.", "The d shell of Ca is wide enough to take in part of the neighbours' states, so its weight at the Fermi level can be too high.", "These states are calculated without spin–orbit coupling, which would split Pt 5d.", "The remaining notes are on the crystal's structure and ground state.", "Without a U, r²SCAN can turn an insulating oxide or halide with moments into a metal.", "The magnetic orders were compared without spin–orbit coupling, which is strong on Pt, and can change which is lowest.", "r²SCAN can give a metal moments that are too large, or that the real one lacks, and can choose the wrong order."], "caution": "The crystal's structure or ground state is in some doubt; see the notes after the results.", "structure": {"cell": {"a": 5.389, "b": 5.566, "c": 9.383, "beta": 125.02}, "sites": [["Ca", "4e", 0.262, 0.0571, 0.7483], ["Mg", "2a", 0, 0, 0], ["Pt", "2d", 0.5, 0, 0.5], ["O", "4e", 0.1639, 0.027, 0.2559], ["O", "4e", 0.2531, 0.6964, 0.0462], ["O", "4e", 0.3576, 0.2105, 0.0497]], "relaxed_in": "r²SCAN", "starting_structure": "a calculated one from the Alexandria database"}, "values": {"filled_shells": {"Pt 5d": {"electrons_per_atom": 7.1, "centre_eV": -5.22, "lower_mark_eV": -6.6, "upper_mark_eV": -0.6}, "O 2p": {"electrons_per_atom": 5.1, "centre_eV": -2.54, "lower_mark_eV": -5.9, "upper_mark_eV": -0.8}}, "states_at_the_fermi_level_per_eV_per_atom": 0.35, "mean_states_per_eV_per_atom_in_ranges_from_the_fermi_level": {"−1.5 to 0 eV": 0.74, "−0.3 to 0 eV": 0.47, "0 to 0.3 eV": 0.34, "0 to 1.5 eV": 0.13}, "shares_at_the_fermi_level_percent": {"O 2p": 61, "Pt 5d": 33, "Ca 3d": 3, "the rest": 4}, "states_at_the_fermi_level_per_eV_per_atom_of_its_element": {"Ca 3d": 0.05, "Pt 5d": 1.14, "O 2p": 0.36}}, "ground_state": {"method": "r²SCAN", "program": "our DFT code", "energy_above_hull_meV_per_atom": 51, "magnetic_order": "ferromagnetic"}, "notes_on_the_results": {"notes": ["Within 1.5 eV of the Fermi level the density of states, per eV and atom and averaged over about 0.1 eV, is highest (1.23) at the lower end of that range. Within 1.5 eV of the Fermi level it is lowest (0.000) at the upper end of that range.", "The remaining notes are on the crystal's structure and ground state.", "By the formula's charges, its Pt has four 5d electrons, and in an octahedron spin–orbit coupling usually leaves such an ion with no moment (J = 0). So the real crystal may well have no moments on Pt, and no order of them. In our tests K₂OsBr₆ and Ba₂YIrO₆ kept their moments even with the coupling, though both are really non-magnetic (Warzanowski et al., doi:10.1103/PhysRevB.108.125120, 2023; and Hammerath et al., arXiv:1707.06027, 2017).", "Spin–orbit coupling takes the ground state's largest spin moment from 0.57 to 0.39 μB."]}, "run_times": {"this_property": ["Our DFT code, r²SCAN single point with density of states, 2 runs (20 atoms, 245 k-points, 1,296-point k-mesh for the density of states, spin-polarised): 2.7 to 2.8 min each on 16 vCPUs (AMD EPYC).", "Of these, the runs added for the analysis of the shells (methods run: r²SCAN) used 44 vCPU-minutes.", "Of these, the runs added for the analysis of the Fermi level (methods run: r²SCAN) used 43 vCPU-minutes.", "A calculation may also rest on runs that weren't added for it."]}}